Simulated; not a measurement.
{"series": "Ions by the loss of F from MF3(CO), in the gas", "what_changes": "the central atom, M", "about": "These values are gathered from the members' own records, and the series may have further members that aren't given here. A pair of members is compared in the methods that have both. The methods disagree on it if two put it in opposite orders, each by more than any stated margin, and it's otherwise too close to tell if one is within that margin. Signs are counted likewise. A percentage is null where the mean size is within the margin. Agreement between methods doesn't show that they're right.", "quantities": [{"quantity": "the threshold at 0 K of dissociative attachment, with the electron on what is lost, in eV", "methods_and_checks": ["A threshold is the least energy that an electron has to bring for the parts at rest, with no barrier or resonance calculated, and a negative one means that the step gives out energy. Single points in PySCF, in a triple-zeta basis with diffuse functions (quadruple zeta for CCSD(T)), on ωB97X-D3(BJ) structures, with a shared spin–orbit shift and, unless the value is vertical, zero-point energy. A member may never have been made. Each ion has the lowest form that any start reached. Other isomers weren't searched for, and may lie lower. Thresholds of attachment aren't checked against measurements."], "members": [{"member": "e⁻ + AlF3(CO) → AlF2(CO) + F⁻", "ωB97M-V": 3.56, "PBE0-D3(BJ)": 3.26, "r²SCAN-D4": 3.26, "B2GP-PLYP-D3(BJ)": 3.52, "CCSD(T)": 3.7}, {"member": "e⁻ + GaF3(CO) → GaF2(CO) + F⁻", "ωB97M-V": 2.02, "PBE0-D3(BJ)": 2.03, "r²SCAN-D4": 2.07, "B2GP-PLYP-D3(BJ)": 2.1, "CCSD(T)": 2.21}, {"member": "e⁻ + InF3(CO) → InF2(CO) + F⁻", "ωB97M-V": 1.26, "PBE0-D3(BJ)": 1.21, "r²SCAN-D4": 1.25, "B2GP-PLYP-D3(BJ)": 1.22, "CCSD(T)": 1.35}], "agreement": {"margin": 0.05, "all methods": {"on_each_member's_sign": {"agree": 3, "disagree": 0}, "on_each_pair's_order": {"agree": 3, "disagree": 0}}, "PBE0-D3(BJ) against ωB97M-V": {"on_each_member's_sign": {"agree": 3, "disagree": 0}, "on_each_pair's_order": {"agree": 3, "disagree": 0}, "mean_difference": -0.113, "mean_absolute_difference_as_percent_of_the_mean_size": 5.3, "mean_absolute_difference_in_changes_between_members_as_percent_of_their_mean_size": 13.5}, "r²SCAN-D4 against ωB97M-V": {"on_each_member's_sign": {"agree": 3, "disagree": 0}, "on_each_pair's_order": {"agree": 3, "disagree": 0}, "mean_difference": -0.0867, "mean_absolute_difference_as_percent_of_the_mean_size": 5.3, "mean_absolute_difference_in_changes_between_members_as_percent_of_their_mean_size": 15.2}, "B2GP-PLYP-D3(BJ) against ωB97M-V": {"on_each_member's_sign": {"agree": 3, "disagree": 0}, "on_each_pair's_order": {"agree": 3, "disagree": 0}, "mean_difference": 0.0, "mean_absolute_difference_as_percent_of_the_mean_size": 2.3, "mean_absolute_difference_in_changes_between_members_as_percent_of_their_mean_size": 5.2}, "CCSD(T) against ωB97M-V": {"on_each_member's_sign": {"agree": 3, "disagree": 0}, "on_each_pair's_order": {"agree": 3, "disagree": 0}, "mean_difference": 0.14, "mean_absolute_difference_as_percent_of_the_mean_size": 6.1, "mean_absolute_difference_in_changes_between_members_as_percent_of_their_mean_size": 4.3}}}, {"quantity": "the threshold at 0 K of dissociative ionisation, in eV", "methods_and_checks": ["A threshold is the least energy that an electron has to bring for the parts at rest, with no barrier or resonance calculated, and a negative one means that the step gives out energy. Single points in PySCF, in a triple-zeta basis with diffuse functions (quadruple zeta for CCSD(T)), on ωB97X-D3(BJ) structures, with a shared spin–orbit shift and, unless the value is vertical, zero-point energy. A member may never have been made. Each ion has the lowest form that any start reached. Other isomers weren't searched for, and may lie lower. The check that follows covers only the members that are marked as within it. On 16 measured thresholds of dissociative ionisation (of halomethanes, three hydrides and three carbonyls), ωB97M-V is off by a mean of 0.25 eV (2.1%), which passes the limit of 3% that was set beforehand, as do its trends."], "members": [{"member": "e⁻ + AlF3(CO) → AlF2(CO)⁺ + F + 2 e⁻", "ωB97M-V": 14.22, "PBE0-D3(BJ)": 14.1, "r²SCAN-D4": 14.23, "B2GP-PLYP-D3(BJ)": 14.2, "CCSD(T)": 14.28}, {"member": "e⁻ + GaF3(CO) → GaF2(CO)⁺ + F + 2 e⁻", "ωB97M-V": 13.52, "PBE0-D3(BJ)": 13.39, "r²SCAN-D4": 13.54, "B2GP-PLYP-D3(BJ)": 13.52, "CCSD(T)": 13.62}, {"member": "e⁻ + InF3(CO) → InF2(CO)⁺ + F + 2 e⁻", "ωB97M-V": 12.83, "PBE0-D3(BJ)": 12.67, "r²SCAN-D4": 12.82, "B2GP-PLYP-D3(BJ)": 12.82, "CCSD(T)": 12.92}], "agreement": {"margin": 0.05, "all methods": {"on_each_member's_sign": {"agree": 3, "disagree": 0}, "on_each_pair's_order": {"agree": 3, "disagree": 0}}, "PBE0-D3(BJ) against ωB97M-V": {"on_each_member's_sign": {"agree": 3, "disagree": 0}, "on_each_pair's_order": {"agree": 3, "disagree": 0}, "mean_difference": -0.137, "mean_absolute_difference_as_percent_of_the_mean_size": 1.0, "mean_absolute_difference_in_changes_between_members_as_percent_of_their_mean_size": 2.9}, "r²SCAN-D4 against ωB97M-V": {"on_each_member's_sign": {"agree": 3, "disagree": 0}, "on_each_pair's_order": {"agree": 3, "disagree": 0}, "mean_difference": 0.00667, "mean_absolute_difference_as_percent_of_the_mean_size": 0.1, "mean_absolute_difference_in_changes_between_members_as_percent_of_their_mean_size": 2.2}, "B2GP-PLYP-D3(BJ) against ωB97M-V": {"on_each_member's_sign": {"agree": 3, "disagree": 0}, "on_each_pair's_order": {"agree": 3, "disagree": 0}, "mean_difference": -0.01, "mean_absolute_difference_as_percent_of_the_mean_size": 0.1, "mean_absolute_difference_in_changes_between_members_as_percent_of_their_mean_size": 1.4}, "CCSD(T) against ωB97M-V": {"on_each_member's_sign": {"agree": 3, "disagree": 0}, "on_each_pair's_order": {"agree": 3, "disagree": 0}, "mean_difference": 0.0833, "mean_absolute_difference_as_percent_of_the_mean_size": 0.6, "mean_absolute_difference_in_changes_between_members_as_percent_of_their_mean_size": 2.9}}}, {"quantity": "the threshold at 0 K of dissociative attachment, with the electron on what remains, in eV", "methods_and_checks": ["A threshold is the least energy that an electron has to bring for the parts at rest, with no barrier or resonance calculated, and a negative one means that the step gives out energy. Single points in PySCF, in a triple-zeta basis with diffuse functions (quadruple zeta for CCSD(T)), on ωB97X-D3(BJ) structures, with a shared spin–orbit shift and, unless the value is vertical, zero-point energy. A member may never have been made. Each ion has the lowest form that any start reached. Other isomers weren't searched for, and may lie lower. Thresholds of attachment aren't checked against measurements."], "members": [{"member": "e⁻ + AlF3(CO) → AlF2(CO)⁻ (as loosely held pieces) + F", "note": "AlF2(CO)⁻ has 1 stretched or broken Al–C bond (3.76 Å). Without the long bond, its pieces are AlF2 (Hirshfeld charge -0.94) and CO (Hirshfeld charge -0.06). So this value isn't comparable with an intact ion's.", "ωB97M-V": 5.01, "PBE0-D3(BJ)": 4.98, "r²SCAN-D4": 5.23, "B2GP-PLYP-D3(BJ)": 5.2, "CCSD(T)": 5.16}, {"member": "e⁻ + GaF3(CO) → GaF2(CO)⁻ (as loosely held pieces) + F", "note": "GaF2(CO)⁻ has 1 stretched or broken Ga–C bond (3.76 Å). Without the long bond, its pieces are GaF2 (Hirshfeld charge -0.92) and CO (Hirshfeld charge -0.08). So this value isn't comparable with an intact ion's.", "ωB97M-V": 2.45, "PBE0-D3(BJ)": 2.52, "r²SCAN-D4": 2.64, "B2GP-PLYP-D3(BJ)": 2.68, "CCSD(T)": 2.69}, {"member": "e⁻ + InF3(CO) → InF2(CO)⁻ (as loosely held pieces) + F", "note": "InF2(CO)⁻ has 1 stretched or broken In–C bond (3.67 Å). Without the long bond, its pieces are InF2 (Hirshfeld charge -0.91) and CO (Hirshfeld charge -0.09). So this value isn't comparable with an intact ion's.", "ωB97M-V": 1.48, "PBE0-D3(BJ)": 1.43, "r²SCAN-D4": 1.55, "B2GP-PLYP-D3(BJ)": 1.44, "CCSD(T)": 1.53}], "agreement": {"margin": 0.05, "all methods": {"on_each_member's_sign": {"agree": 3, "disagree": 0}, "on_each_pair's_order": {"agree": 3, "disagree": 0}}, "PBE0-D3(BJ) against ωB97M-V": {"on_each_member's_sign": {"agree": 3, "disagree": 0}, "on_each_pair's_order": {"agree": 3, "disagree": 0}, "mean_difference": -0.00333, "mean_absolute_difference_as_percent_of_the_mean_size": 1.7, "mean_absolute_difference_in_changes_between_members_as_percent_of_their_mean_size": 3.4}, "r²SCAN-D4 against ωB97M-V": {"on_each_member's_sign": {"agree": 3, "disagree": 0}, "on_each_pair's_order": {"agree": 3, "disagree": 0}, "mean_difference": 0.16, "mean_absolute_difference_as_percent_of_the_mean_size": 5.4, "mean_absolute_difference_in_changes_between_members_as_percent_of_their_mean_size": 4.2}, "B2GP-PLYP-D3(BJ) against ωB97M-V": {"on_each_member's_sign": {"agree": 3, "disagree": 0}, "on_each_pair's_order": {"agree": 3, "disagree": 0}, "mean_difference": 0.127, "mean_absolute_difference_as_percent_of_the_mean_size": 5.1, "mean_absolute_difference_in_changes_between_members_as_percent_of_their_mean_size": 7.6}, "CCSD(T) against ωB97M-V": {"on_each_member's_sign": {"agree": 3, "disagree": 0}, "on_each_pair's_order": {"agree": 3, "disagree": 0}, "mean_difference": 0.147, "mean_absolute_difference_as_percent_of_the_mean_size": 4.9, "mean_absolute_difference_in_changes_between_members_as_percent_of_their_mean_size": 5.4}}}]}